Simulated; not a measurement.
{"formula": "C11H10F2O2", "space_group": "P-1", "property": "refractive index and optical absorption", "method": {"name": "r²SCAN+rVV10 by independent particles, moved to HSE06's gap, without excitons, local fields, phonons or spin–orbit coupling", "program": "dft", "known_error": "In our tests on three crystals of molecules or rare-gas atoms the refractive index was 6 to 9% too high, partly because their relaxed cells are denser than the measured ones."}, "notes": ["Local fields, which are strong in a molecule or a molecular ion, would lower the index most along its bonds, and can halve the birefringence, though they hardly changed a carbonate's.", "The onsets rest on HSE06's gap, which is too narrow in such crystals, and leave out excitons, which lower a real edge and so take back much of that error, or reverse it. In our two tests, that gap lay 0.3 and 0.4 eV above the measured edge of absorption.", "Coordinates of k are in the reciprocal axes of the conventional cell.", "The remaining notes are on the crystal's structure and ground state.", "In a crystal of molecules, the gap in r²SCAN+rVV10 was typically 35 to 45% narrower than by G₀W₀ in our tests."], "values": {"refractive_index_at_long_wavelengths": 1.79, "electronic_permittivity": 3.25, "refractive_index_at_589_nm": 1.88, "refractive_index_at_589_nm_by_polarisation": {"at 48° from a": 1.53, "at 34° from b": 1.81, "at 42° from a": 2.3}, "birefringence_at_long_wavelengths": 0.586, "birefringence_at_589_nm": 0.766, "abbe_number": 9.3, "onset_of_direct_absorption_at_1_per_μm_eV": 3.36, "onset_above_band_gap_eV": 0.07, "onset_of_direct_absorption_at_10_per_μm_eV": 3.39, "direct_absorption_at_589_nm_per_μm": 0, "efficiency_of_an_ideal_solar_cell_0.5_μm_thick_by_direct_absorption_percent": 1.9}, "structure": {"cell": {"a": 4.716, "b": 7.275, "c": 13.895, "alpha": 90.05, "beta": 79.92, "gamma": 80.69}, "sites": [["C", "2i", 0.0505, 0.2364, 0.0847], ["C", "2i", -0.0219, 0.1592, 0.6493], ["C", "2i", 0.1506, 0.2857, 0.1643], ["C", "2i", 0.1411, 0.2642, 0.5676], ["C", "2i", 0.1877, 0.6451, 0.95], ["C", "2i", 0.1883, 0.0414, 0.7023], ["C", "2i", 0.2757, 0.1091, 0.7847], ["C", "2i", 0.3176, 0.8626, 0.6686], ["C", "2i", 0.3778, 0.1744, 0.2066], ["C", "2i", 0.4698, 0.2426, 0.288], ["C", "2i", 0.5152, 0.9956, 0.1707], ["H", "2i", -0.0128, 0.3541, 0.5313], ["H", "2i", 0.0516, 0.4188, 0.2005], ["H", "2i", 0.1551, 0.9271, 0.3816], ["H", "2i", 0.1698, 0.742, 0.2984], ["H", "2i", 0.1358, 0.106, 0.0443], ["H", "2i", 0.1784, 0.2474, 0.814], ["H", "2i", 0.2782, 0.3502, 0.5967], ["H", "2i", 0.2818, 0.1664, 0.513], ["H", "2i", 0.45, 0.9372, 0.108], ["H", "2i", 0.4321, 0.6284, 0.0482], ["O", "2i", 0.265, 0.7159, 0.0271], ["O", "2i", 0.3093, 0.4925, 0.9114], ["F", "2i", 0.2361, 0.7861, 0.5918], ["F", "2i", 0.3551, 0.4134, 0.3257]], "relaxed_in": "r²SCAN+rVV10", "starting_structure": "a measured one from the Crystallography Open Database"}, "ground_state": {"method": "r²SCAN+rVV10", "program": "dft", "energy_above_hull_meV_per_atom": 220, "magnetic_order": "none"}, "notes_on_the_results": {"notes": ["Every transition is moved up by 0.69 eV, which makes the least direct gap 3.36 eV, as in HSE06. The band gap in HSE06 is 3.29 eV, and without phonons nothing is absorbed between the two.", "The transition across r²SCAN+rVV10's least direct gap, at the zone-boundary point k = (0.5, 0.5, 0.5), is forbidden or nearly so: its Kane energy 2|p|²/m is under 0.01 eV. The first transition at that point whose mean Kane energy is 1 eV or more lies 0.09 eV higher. But absorption is strong just above that gap, so the transition across the least direct gap doesn't describe the edge.", "Some polarisation reaches 1 per μm at 3.36 eV, and at 3.92 eV all of them do, a spread of 0.56 eV. The first polarisation lies at 30° from a and the last at 50° from c, 79° apart.", "Up to 10 eV, the mean ε₂, smoothed by 0.1 eV, has peaks of 4.9 at 3.5 eV, 3.4 at 5.9 eV, 0.90 at 8.0 eV and 1.2 at 10.0 eV.", "The mean indices, the absorption, its onsets and the efficiency are from n and k averaged over the three principal polarisations, whose permittivities are the eigenvalues of the complex tensor. The electronic permittivity is the mean of those eigenvalues in the static limit, and so needn't be the mean index squared.", "At photon energies where a polarisation has a negative ε₁ and an ε₂ under 0.05, it reflects light and hardly absorbs it, so its k counts as zero in the absorption, the onsets and the efficiency.", "The remaining notes are on the crystal's structure and ground state.", "Its volume ends 10% smaller and its cell's c ends 8% shorter than in the measured structure from which it began. The calculation leaves out thermal and zero-point expansion."]}, "run_times": {"this_property": ["HSE06 single point with band energies (50 atoms, 24 k-points, bands at 7 k-points): 64 s on 32 vCPUs (Intel Xeon).", "r²SCAN+rVV10 single point with independent-particle optics (50 atoms, 36 k-points, 18-point k-mesh for the optics, 196 bands, k·p interpolation between the k-points): 44 s on 16 vCPUs (Intel Xeon).", "r²SCAN+rVV10 single point with independent-particle optics (50 atoms, 36 k-points, 1 k-point for the optics, 69 empty bands): 29 s on 16 vCPUs (Intel Xeon).", "Together these used 54 vCPU-minutes."]}}